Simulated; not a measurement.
{"formula": "LaGaN", "space_group": "Cmcm", "property": "plasma frequency and Fermi velocity", "method": {"name": "r²SCAN", "program": "The DFT code and BoltzTraP2 26.3.1", "known_error": "In our tests on 28 metals, its plasma frequencies missed the measured ones by 13% in the median and were mostly too high, most of all in the magnets Fe and FeSn, at 1.7 and 2.6 times the measured."}, "notes": ["BoltzTraP2 interpolated the bands from 545 irreducible k-points. The sums over the Fermi surface are at 300 K, without spin–orbit coupling. The plasma frequency is Drude's, unscreened. All electrons are taken to have one mean free path λ, which isn't calculated. Correlations that make electrons heavier are left out."], "structure": {"cell": {"a": 3.723, "b": 14.43, "c": 4.079}, "sites": [["La", "4c", 0, 0.1606, 0.25], ["Ga", "4c", 0, 0.4587, 0.25], ["N", "4c", 0, 0.326, 0.25]], "relaxed_in": "r²SCAN", "starting_structure": "a calculated one from the Alexandria database"}, "values": {"plasma_frequency_eV": 4.07, "rms_fermi_velocity_1e5_m_per_s": 7.11, "resistivity_times_mean_free_path_1e-16_ohm_m2": 22.5, "lowest_plasma_frequency_eV": 1.74, "highest_plasma_frequency_eV": 5.08, "resistivity_times_mean_free_path_along_best_axis_1e-16_ohm_m2": 14.9, "resistivity_times_mean_free_path_along_worst_axis_1e-16_ohm_m2": 127}, "ground_state": {"method": "r²SCAN", "program": "dft", "energy_above_hull_meV_per_atom": 76, "magnetic_order": "none"}, "notes_on_the_results": {"notes": ["The plasma frequency is 5.08 eV along a, 4.57 along c and 1.74 along b, with a root mean square of 4.07. On their own k-mesh, these sums have 0.23 states per eV and atom at the Fermi level.", "The resistivity times λ is 14.9 × 10⁻¹⁶ Ω m² along a, 17.3 along c and 127 along b, with a harmonic mean of 22.5.", "The remaining notes are on the crystal's structure and ground state.", "The crystal's relaxation began in space group P2_1/m with 6 atoms in the primitive cell, and ended within 0.03 Å of the higher symmetry of space group Cmcm.", "The crystal lies 76 meV per atom above another structure of this formula, one built by analogy with a form of AcGaN, in space group R-3m."]}, "run_times": {"this_property": ["r²SCAN single point with band energies (6 atoms, 432 k-points, bands at 196 k-points): 18 s on 4 vCPUs (AMD EPYC).", "r²SCAN single point with band energies, 2 runs (6 atoms, 432 k-points): 9 s (bands at 320 k-points) and 11 s (bands at 545 k-points) on 16 vCPUs (AMD EPYC).", "BoltzTraP2, band interpolation and Boltzmann transport, 2 runs (6 atoms, 3 bands): 6 s (196 irreducible k-points) and 7 s (545 irreducible k-points) on 4 vCPUs (AMD EPYC).", "Together these used 7.4 vCPU-minutes."]}}